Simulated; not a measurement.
{"material": "amorphous Zn₄₆Sn₂₃In₁₇W₁₄ oxide", "nominal_atomic_percent": {"In": 6.55, "O": 61.46, "Sn": 8.86, "W": 5.39, "Zn": 17.73}, "how_its_cells_were_made": "The learned potential PET-MAD-S 1.6 cooled 6 melts of about 99 atoms (starting temperature 3100 to 3600 K) at 69 to 79 K/ps, with its pressure corrected to DFT's, to 45% of their starting temperature, and then to 300 K in a few ps. VASP, in r²SCAN+rVV10 without spin, then relaxed each glass's atoms and volume at 0 K. Springs kept the hot anions from pairing. So fast a quench leaves more disorder than a real glass has, and the composition may really crystallise or unmix.", "cell": "Number 5 of 6. One cell's values scatter about the glass's.", "atoms_in_the_cell": {"In": 6, "O": 59, "Sn": 9, "W": 5, "Zn": 17}, "structure": {"method": "A learned potential's quench, last relaxed in r²SCAN+rVV10 by our DFT code.", "cubic_cell_side_angstrom": 10.623, "positions_angstrom": {"In": [[3.06, 9.92, 3.84], [1.63, 1.4, 1.49], [6.73, 4.16, 7.44], [4.84, 1.37, 5.84], [9.74, 8.96, 4.25], [4.12, 9.57, 0.64]], "O": [[0.97, 10.41, 0.33], [8.28, 2.92, 6.85], [8.17, 0.1, 8.31], [5.8, 7.74, 4.29], [3.05, 5.53, 9.77], [9.14, 7.09, 7.58], [8.89, 4.11, 3.56], [7.33, 5.4, 5.79], [0.06, 4.46, 9.13], [7.93, 5.02, 9.38], [3.11, 8.41, 5.47], [6.88, 8.22, 9.38], [8.74, 0.08, 0.99], [1.17, 7.62, 0.23], [3.7, 8.75, 9.44], [0.75, 3.19, 4.66], [5.82, 8.54, 1.35], [8.03, 2.9, 0.5], [6.84, 0.77, 5.71], [8.57, 7.13, 3.93], [9.77, 4.89, 1.04], [5.03, 10.53, 4.15], [1.49, 0.57, 3.38], [2.82, 0.72, 5.81], [10.32, 2.22, 2.06], [10.29, 5.03, 6.29], [4.69, 3.42, 1.77], [2.9, 5.13, 4.77], [6.74, 2.18, 8.97], [0.12, 1.51, 7.06], [5.26, 0.56, 10.4], [7.93, 9.92, 3.37], [0.01, 8.81, 2.36], [5.0, 2.85, 7.25], [4.48, 3.33, 9.75], [1.74, 6.79, 7.52], [1.71, 2.96, 0.07], [0.7, 9.79, 5.34], [8.63, 9.49, 6.02], [1.4, 9.35, 7.76], [9.47, 1.22, 4.64], [4.84, 0.21, 7.77], [0.33, 7.4, 5.31], [6.87, 2.12, 2.75], [6.34, 8.53, 6.76], [3.57, 0.52, 1.86], [2.82, 1.43, 8.9], [3.36, 8.33, 2.41], [8.84, 7.76, 0.87], [9.79, 8.99, 9.47], [9.88, 2.27, 9.61], [0.62, 5.95, 2.89], [6.66, 5.83, 1.55], [3.62, 5.77, 2.0], [5.4, 5.2, 3.76], [2.27, 3.68, 2.45], [5.24, 5.66, 7.57], [2.17, 3.71, 7.44], [4.26, 2.68, 4.25]], "Sn": [[1.12, 2.58, 8.69], [0.94, 1.23, 5.2], [3.26, 4.17, 0.52], [6.64, 9.52, 4.95], [8.64, 1.26, 2.72], [8.66, 0.98, 6.59], [5.19, 7.03, 2.5], [0.18, 4.01, 2.86], [8.24, 8.74, 8.01]], "W": [[9.2, 4.02, 10.21], [1.55, 8.25, 6.33], [3.83, 4.26, 3.54], [10.55, 8.94, 0.46], [5.02, 1.71, 9.03]], "Zn": [[3.73, 4.63, 8.06], [8.32, 1.08, 9.97], [2.48, 7.28, 9.34], [10.6, 5.95, 7.98], [7.46, 5.42, 3.82], [9.07, 6.45, 5.73], [1.45, 4.6, 5.92], [6.63, 3.78, 1.57], [2.81, 10.59, 7.72], [7.32, 6.77, 10.54], [1.96, 7.02, 2.13], [9.54, 6.69, 2.31], [7.6, 9.19, 1.5], [5.11, 1.42, 2.58], [9.27, 3.66, 5.42], [5.83, 6.7, 6.06], [5.29, 8.87, 8.39]]}}, "density": {"method": "The volume that VASP's r²SCAN+rVV10 gave after the learned potential's quench.", "known_error": "It was 4% from the measured density (root mean square) in 45 oxide glasses and dense films.", "g_per_cm3": 6.55}, "thermal_conductivity": {"method": "Calculated by the harmonic theory of Allen and Feldman, in r²SCAN+rVV10 without spin, by our plane-wave PAW DFT code. That relaxed the cell's atoms again at its volume, to 0.003 eV/Å, and found its force constants by perturbation theory, at 500 eV and Γ. They were interpolated to 4×4×4 wavevectors, with the long-ranged forces of the Born charges. A mode's diffusivity sums its couplings to the others by the heat flux, and we gave that sum's delta function a Gaussian's standard deviation of 1 meV, which is four spacings of the lower half of the modes. The modes have Bose–Einstein statistics, and the structure is frozen at every temperature. Anharmonicity, the long free paths of sound waves, any electrons' heat and a film's interfaces are left out.", "known_error": "It usually reads low, and it failed its check on films. For about 55 bulk oxide glasses at room temperature, it gave a median 0.8 of the measured value, and 0.65 to 1.1 for eight in ten. About a quarter of those were measured as diffusivities, which we multiplied by our own heat capacities. For 19 oxide and nitride films the median was 0.8 too, but that range was 0.5 to 1.6, and it predicted the changes between one laboratory's films no better than assuming none. In–Zn and In–Ga–Zn oxides read 0.45 to 0.75, and no oxide of Hf or Zr could be checked. Other temperatures are nearly unchecked, and the cold values can be much lower still, as Si₃N₄'s was at 100 K.", "at_300_k_w_per_m_k": 0.751, "along_x_y_and_z_at_300_k_w_per_m_k": [0.743, 0.754, 0.757], "by_temperature_w_per_m_k": {"100 K": 0.432, "150 K": 0.563, "200 K": 0.65, "250 K": 0.71, "300 K": 0.751, "400 K": 0.802, "500 K": 0.83, "600 K": 0.846}}, "dielectric_response": {"method": "Perturbation theory in r²SCAN+rVV10 by our DFT code, on a shifted 2×2×2 mesh, with the ions' part from the harmonic modes at Γ. One soft mode can dominate that part in a cell.", "known_error": "These weren't themselves checked against measurements. In 356 oxide cells both constants were a median 2% above those of a method in VASP, whose static constant erred by about 25% against measured oxides. That one was 1.6 to 1.8 times too high for five of nine films with much La or Zr, and only 0.4 to 0.6 of the four highest measured constants, those of Nb₂O₅, SrTa₂O₆, LaLuO₃ and a bismuth borate.", "electronic_dielectric_constant": 4.35, "static_dielectric_constant": 16.2, "mean_born_charges_e": {"In": 3.4, "O": -2.1, "Sn": 4.18, "W": 5.63, "Zn": 2.23}}, "run_times": ["r²SCAN+rVV10 relaxation, perturbation theory with a field and Allen–Feldman sums in our DFT code (96 atoms): 568 s on 16 vCPUs (AMD EPYC)."]}